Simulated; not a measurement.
{"formula": "RuIrF6", "space_group": "R-3", "property": "surface energy and band edges", "of": {"face": "(0 1 -1 2)", "termination": "half a plane of F, with 2 F at 1.23 Å and RuIr at 1.82 Å beneath it as cut"}, "method": {"name": "r²SCAN on a slab, with HSE06 for the band edges that are marked so", "program": "dft"}, "notes": ["The cut leaves half of one plane on each side, and a face that ends in a whole plane can have very different values.", "The cut breaks 3.7 Ir–F (2.01 Å) and 3.7 Ru–F (2.00 Å) bonds per nm², for the two new faces together.", "The slab is bare and stoichiometric. A learned potential (PET-OMat) chose its cut and starting positions, from which r²SCAN relaxed it, with its middle held.", "The values leave out spin–orbit coupling.", "The remaining notes are on the crystal's structure and ground state.", "The magnetic orders were compared without spin–orbit coupling, which is strong on Ru, and can change which is lowest.", "r²SCAN can choose the wrong magnetic order, or give one to a crystal that really has none."], "caution": "Some of these results are doubtful; see the notes after them.", "structure": {"cell": {"a": 4.968, "c": 13.674}, "sites": [["Ru", "3a", 0, 0, 0], ["Ir", "3b", 0, 0, 0.5], ["F", "18f", 0.0036, 0.3388, 0.7511]], "relaxed_in": "r²SCAN", "starting_structure": "a calculated one from the Alexandria database", "slab": {"atoms": 80, "thickness_A": 18.2, "surface_cell": {"a": 5.39, "b": 9.94, "gamma": 90.0}}}, "values": {"surface_energy_J_per_m2": null, "ionisation_energy_eV": null, "electron_affinity_eV": null}, "ground_state": {"method": "r²SCAN", "program": "dft", "energy_above_hull_meV_per_atom": 20, "magnetic_order": "ferromagnetic", "kind_of_order_is_decided_in_this_method": false}, "notes_on_the_results": {"notes": ["The slab, or the cell that it's set against, may not have kept the crystal's state of spins and orbitals, since the slab has under a quarter of that cell's gap. So its figures are unreliable, and none is given as a value.", "The remaining notes are on the crystal's structure and ground state.", "The magnetic order is undecided, since the lowest states are too close to rank with confidence.", "Without a U, the gap in r²SCAN of a compound with moments on an open d shell can be several times too narrow."], "on_the_method": {"known_error": "None applies, since it gives no value."}}, "run_times": {"this_property": ["The learned potential PET-OMat, first guess at the structure, which DFT may not use (8 atoms): 14 s on 4 vCPUs (AMD EPYC).", "The learned potential PET-OMat, screening and relaxations of candidate slabs, 3 runs (at most 96 atoms): from 49 s (1 face) to 5.7 min (14 faces) on 16 vCPUs (Intel Xeon), summing to 7.7 min.", "r²SCAN relaxation in a fixed cell, 11 runs (spin-polarised, cell with vacuum): from 49 s (24 atoms, 25 k-points, 6 steps) to 26 min (96 atoms, 24 k-points, 13 steps) on 16 vCPUs (AMD EPYC), summing to 64 min.", "r²SCAN single point, 18 runs (spin-polarised): from 20 s (16 atoms, 192 k-points) to 21 min (96 atoms, 44 k-points, cell with vacuum) on 16 vCPUs (AMD EPYC), summing to 91 min.", "r²SCAN single point (8 atoms, 432 k-points, spin-polarised): 35 s on 4 vCPUs (AMD EPYC).", "r²SCAN single point with band energies, 3 runs (spin-polarised, cell with vacuum): from 3.6 min (80 atoms, 24 k-points, bands at 29 k-points) to 13 min (80 atoms, 66 k-points, bands at 22 k-points) on 16 vCPUs (AMD EPYC), summing to 22 min.", "r²SCAN single point with band energies, 2 runs (8 atoms, bands at 1 k-point, spin-polarised): 7 s (81 k-points) and 9 s (6×6×6 k-mesh) on 4 vCPUs (AMD EPYC).", "HSE06 single point with band energies (8 atoms, 81 k-points, bands at 4 k-points, spin-polarised): 26 s on 16 vCPUs (AMD EPYC).", "HSE06 single point, 3 runs (spin-polarised, cell with vacuum): from 4.1 min (24 atoms, 20 k-points) to 11 min (48 atoms, 12 k-points) on 16 vCPUs (AMD EPYC), summing to 23 min.", "HSE06 single point (64 atoms, 10 k-points, spin-polarised, cell with vacuum): 19 min on 32 vCPUs (AMD EPYC).", "Together these used 65 vCPU-hours.", "These runs were for 4 cuts of its faces together."]}}